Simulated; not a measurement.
{"series": "Exchange of Cl in POCl3 with a co-reactant, in the gas", "what_changes": "the co-reactant", "about": "These values are gathered from the members' own records, and the series may have further members that aren't given here. A pair of members is compared in the methods that have both. The methods disagree on it if two put it in opposite orders, each by more than any stated margin, and it's otherwise too close to tell if one is within that margin. Signs are counted likewise. A percentage is null where the mean size is within the margin. Agreement between methods doesn't show that they're right.", "quantities": [{"quantity": "the reaction's enthalpy at 298 K, in kJ/mol", "methods_and_checks": ["Single points, in Gaussian bases, on PBE0-D3(BJ) structures, with shared vibrational and spin–orbit terms. CCSD(T) is in a triple-zeta basis, with MP2's correction to quadruple zeta. A member may never have been made. The check that follows covers only the members that are marked as within it. On 30 measured exchange enthalpies (nearly all the mean, per ligand, of replacing all of a centre's halides, methyls or hydrides with HF or water), ωB97M-V is off by a mean of 5 kJ/mol (11%), and passes the marks that were set beforehand."], "members": [{"member": "HF, which leaves F on the centre and gives H–Cl", "note": "It's within the check.", "ωB97M-V": -52.5, "PBE0-D3(BJ)": -42.3, "r²SCAN-D4": -50.4, "ωB97M(2)": -51.9, "CCSD(T)": -51.2}, {"member": "NH3, which leaves NH2 on the centre and gives H–Cl", "ωB97M-V": -26.5, "PBE0-D3(BJ)": -23.4, "r²SCAN-D4": -21.4, "ωB97M(2)": -26.6, "CCSD(T)": -26.7}, {"member": "H2O, which leaves OH on the centre and gives H–Cl", "ωB97M-V": -44.3, "PBE0-D3(BJ)": -37.3, "r²SCAN-D4": -40.0, "ωB97M(2)": -44.5, "CCSD(T)": -44.4}], "agreement": {"margin": 4.0, "all methods": {"on_each_member's_sign": {"agree": 3, "disagree": 0}, "on_each_pair's_order": {"agree": 3, "disagree": 0}}, "PBE0-D3(BJ) against ωB97M-V": {"on_each_member's_sign": {"agree": 3, "disagree": 0}, "on_each_pair's_order": {"agree": 3, "disagree": 0}, "mean_difference": 6.77, "mean_absolute_difference_as_percent_of_the_mean_size": 16.5, "mean_absolute_difference_in_changes_between_members_as_percent_of_their_mean_size": 27.3}, "r²SCAN-D4 against ωB97M-V": {"on_each_member's_sign": {"agree": 3, "disagree": 0}, "on_each_pair's_order": {"agree": 3, "disagree": 0}, "mean_difference": 3.83, "mean_absolute_difference_as_percent_of_the_mean_size": 9.3, "mean_absolute_difference_in_changes_between_members_as_percent_of_their_mean_size": 11.5}, "ωB97M(2) against ωB97M-V": {"on_each_member's_sign": {"agree": 3, "disagree": 0}, "on_each_pair's_order": {"agree": 3, "disagree": 0}, "mean_difference": 0.1, "mean_absolute_difference_as_percent_of_the_mean_size": 0.7, "mean_absolute_difference_in_changes_between_members_as_percent_of_their_mean_size": 3.1}, "CCSD(T) against ωB97M-V": {"on_each_member's_sign": {"agree": 3, "disagree": 0}, "on_each_pair's_order": {"agree": 3, "disagree": 0}, "mean_difference": 0.333, "mean_absolute_difference_as_percent_of_the_mean_size": 1.3, "mean_absolute_difference_in_changes_between_members_as_percent_of_their_mean_size": 5.8}}}, {"quantity": "the saddle point's enthalpy over the separate reactants at 298 K, in kJ/mol", "methods_and_checks": ["Single points, in Gaussian bases, on PBE0-D3(BJ) structures, with shared vibrational and spin–orbit terms. CCSD(T) is in a triple-zeta basis, with MP2's correction to quadruple zeta. A member may never have been made. The check that follows covers only the members that are marked as within it. A check on 9 measured activation energies (of β-hydride elimination from alkyls of B, Al and Ga, and of the decay of SiH4, Si2H6 and GeH4) missed its marks, as only 5 gave a saddle in PBE0. With ωB97M-V added for such saddles, 9 of the same cases give one, and ωB97M-V is off by a mean of 10 kJ/mol (6.3%), and most on Si2H6, whose saddle lies under its products. Its changes between like molecules are 83% off, and too few are clear for a verdict. Any complex of the two reactants isn't calculated here. Where a Lewis acid meets a base such as NH3 or H2O, the barrier from their complex can be higher by 100 kJ/mol or more."], "members": [{"member": "HF, which leaves F on the centre and gives H–Cl", "ωB97M-V": 192.7, "PBE0-D3(BJ)": 187.5, "r²SCAN-D4": 170.1, "ωB97M(2)": 202.8, "CCSD(T)": 209.1}, {"member": "NH3, which leaves NH2 on the centre and gives H–Cl", "ωB97M-V": 100.4, "PBE0-D3(BJ)": 90.5, "r²SCAN-D4": 89.5, "ωB97M(2)": 103.7, "CCSD(T)": 106.8}, {"member": "H2O, which leaves OH on the centre and gives H–Cl", "ωB97M-V": 151.3, "PBE0-D3(BJ)": 145.8, "r²SCAN-D4": 139.0, "ωB97M(2)": 157.9, "CCSD(T)": 161.9}], "agreement": {"margin": 4.0, "all methods": {"on_each_member's_sign": {"agree": 3, "disagree": 0}, "on_each_pair's_order": {"agree": 3, "disagree": 0}}, "PBE0-D3(BJ) against ωB97M-V": {"on_each_member's_sign": {"agree": 3, "disagree": 0}, "on_each_pair's_order": {"agree": 3, "disagree": 0}, "mean_difference": -6.87, "mean_absolute_difference_as_percent_of_the_mean_size": 4.6, "mean_absolute_difference_in_changes_between_members_as_percent_of_their_mean_size": 5.1}, "r²SCAN-D4 against ωB97M-V": {"on_each_member's_sign": {"agree": 3, "disagree": 0}, "on_each_pair's_order": {"agree": 3, "disagree": 0}, "mean_difference": -15.3, "mean_absolute_difference_as_percent_of_the_mean_size": 10.3, "mean_absolute_difference_in_changes_between_members_as_percent_of_their_mean_size": 12.7}, "ωB97M(2) against ωB97M-V": {"on_each_member's_sign": {"agree": 3, "disagree": 0}, "on_each_pair's_order": {"agree": 3, "disagree": 0}, "mean_difference": 6.67, "mean_absolute_difference_as_percent_of_the_mean_size": 4.5, "mean_absolute_difference_in_changes_between_members_as_percent_of_their_mean_size": 7.4}, "CCSD(T) against ωB97M-V": {"on_each_member's_sign": {"agree": 3, "disagree": 0}, "on_each_pair's_order": {"agree": 3, "disagree": 0}, "mean_difference": 11.1, "mean_absolute_difference_as_percent_of_the_mean_size": 7.5, "mean_absolute_difference_in_changes_between_members_as_percent_of_their_mean_size": 10.8}}}]}